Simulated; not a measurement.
{"series": "A free film of a compound in the phase wurtzite (P6₃mc) with (0001) faces, 6 layers of cations thick, at its crystal's own lattice, bare", "what_changes": "the compound", "about": "These values are gathered from the members' own records, and the series may have further members that aren't given here. A pair of members is compared in the methods that have both. The methods disagree on it if two put it in opposite orders, each by more than any stated margin, and it's otherwise too close to tell if one is within that margin. Signs are counted likewise. A percentage is null where the mean size is within the margin. Agreement between methods doesn't show that they're right.", "quantities": [{"quantity": "the film's energy over the compound's usual crystal, in meV per cation", "methods_and_checks": ["Single points, in VASP unless another code is named, on r²SCAN+rVV10 structures that the learned potential PET-MAD searched, at 0 K with static nuclei. One-shot HSE06 is HSE06's energy and levels on r²SCAN+rVV10's orbitals, without self-consistency. r²SCAN+rVV10's bare surface energies, as means over Wulff shapes, against 17 measured on oxides, nearly all by calorimetry on powders: 28% off on average (our mark is 25%), and 7 are too large in size; the changes between them are 79% off (mark 50%), and 37 of 49 go the right way. This missed our marks. The measurements disagree too: monoclinic ZrO2 has 3.45 J/m² by its heat of solution (Radha et al., 2009), and 1.93 by that of adsorbing water (Drazin and Castro, 2015). r²SCAN+rVV10's shifts of the outer atoms, against 18 from diffraction on TiO2, Al2O3, MgO and ZnO: 64% off on average (our mark is 40%), and 12 are too large in size; 16 of 18 have the right sign. This missed our marks. A search with twice the effort, from another seed, found a lower form, by over 0.02 J/m², in 0 of 40 bare films that keep their phase. The largest gain was 0.00 J/m², or 0% of their mean surface energy. The records give the forms so found, but a film with no such start may have missed as much."], "members": [{"member": "AlN", "note": "A film that we count as having left this phase is 0.69 J/m² lower in r²SCAN+rVV10. Its faces have over 11 μC/cm² of uncancelled charge. The gap of the film is closed in r²SCAN+rVV10, so electrons may have moved between its faces or into empty states. Its k-mesh is then too coarse, so its energies and the vacuum's step are unsure, and no band edge is given. Any faces with which it leaves its phase are passed over, so its faces needn't be those that it has at other thicknesses.", "r²SCAN+rVV10": 693.8, "r²SCAN": 664.1, "PBEsol": 626.0, "LDA": 643.2}, {"member": "GaN", "note": "Its faces have over 11 μC/cm² of uncancelled charge. The gap of the film is closed in r²SCAN+rVV10, so electrons may have moved between its faces or into empty states. Its k-mesh is then too coarse, so its energies and the vacuum's step are unsure, and no band edge is given.", "r²SCAN+rVV10": 640.7, "r²SCAN": 602.4, "PBEsol": 563.6, "LDA": 588.9}, {"member": "ZnO", "note": "A film that we count as having left this phase is 0.14 J/m² lower in r²SCAN+rVV10. Its faces have over 11 μC/cm² of uncancelled charge. The relaxation of the film didn't fully settle, and a force of 0.03 eV/Å is left. The gap of the film is closed in r²SCAN+rVV10, so electrons may have moved between its faces or into empty states. Its k-mesh is then too coarse, so its energies and the vacuum's step are unsure, and no band edge is given. Any faces with which it leaves its phase are passed over, so its faces needn't be those that it has at other thicknesses.", "r²SCAN+rVV10": 374.6, "r²SCAN": 348.1, "PBEsol": 311.4, "LDA": 312.7}], "agreement": {"margin": 3.0, "all methods": {"on_each_member's_sign": {"agree": 3, "disagree": 0}, "on_each_pair's_order": {"agree": 3, "disagree": 0}}, "r²SCAN against r²SCAN+rVV10": {"on_each_member's_sign": {"agree": 3, "disagree": 0}, "on_each_pair's_order": {"agree": 3, "disagree": 0}, "mean_difference": -31.5, "mean_absolute_difference_as_percent_of_the_mean_size": 5.5, "mean_absolute_difference_in_changes_between_members_as_percent_of_their_mean_size": 3.7}, "PBEsol against r²SCAN+rVV10": {"on_each_member's_sign": {"agree": 3, "disagree": 0}, "on_each_pair's_order": {"agree": 3, "disagree": 0}, "mean_difference": -69.4, "mean_absolute_difference_as_percent_of_the_mean_size": 12.2, "mean_absolute_difference_in_changes_between_members_as_percent_of_their_mean_size": 4.4}, "LDA against r²SCAN+rVV10": {"on_each_member's_sign": {"agree": 3, "disagree": 0}, "on_each_pair's_order": {"agree": 3, "disagree": 0}, "mean_difference": -54.8, "mean_absolute_difference_as_percent_of_the_mean_size": 9.6, "mean_absolute_difference_in_changes_between_members_as_percent_of_their_mean_size": 3.5}}}, {"quantity": "the vacuum's level beside the polarisation's negative face, over that beside its positive one, in eV", "methods_and_checks": ["Single points, in VASP unless another code is named, on r²SCAN+rVV10 structures that the learned potential PET-MAD searched, at 0 K with static nuclei. One-shot HSE06 is HSE06's energy and levels on r²SCAN+rVV10's orbitals, without self-consistency. It hasn't been checked against measurements. A search with twice the effort, from another seed, found a lower form, by over 0.02 J/m², in 0 of 40 bare films that keep their phase. The largest gain was 0.00 J/m², or 0% of their mean surface energy. The records give the forms so found, but a film with no such start may have missed as much."], "members": [{"member": "AlN", "note": "A film that we count as having left this phase is 0.69 J/m² lower in r²SCAN+rVV10. Its faces have over 11 μC/cm² of uncancelled charge. The gap of the film is closed in r²SCAN+rVV10, so electrons may have moved between its faces or into empty states. Its k-mesh is then too coarse, so its energies and the vacuum's step are unsure, and no band edge is given. Any faces with which it leaves its phase are passed over, so its faces needn't be those that it has at other thicknesses.", "r²SCAN+rVV10": 1.85, "r²SCAN": 1.91, "PBEsol": 1.85, "LDA": 2.04}, {"member": "GaN", "note": "Its faces have over 11 μC/cm² of uncancelled charge. The gap of the film is closed in r²SCAN+rVV10, so electrons may have moved between its faces or into empty states. Its k-mesh is then too coarse, so its energies and the vacuum's step are unsure, and no band edge is given.", "r²SCAN+rVV10": 2.36, "r²SCAN": 2.26, "PBEsol": 2.33, "LDA": 2.37}, {"member": "ZnO", "note": "A film that we count as having left this phase is 0.14 J/m² lower in r²SCAN+rVV10. Its faces have over 11 μC/cm² of uncancelled charge. The relaxation of the film didn't fully settle, and a force of 0.03 eV/Å is left. The gap of the film is closed in r²SCAN+rVV10, so electrons may have moved between its faces or into empty states. Its k-mesh is then too coarse, so its energies and the vacuum's step are unsure, and no band edge is given. Any faces with which it leaves its phase are passed over, so its faces needn't be those that it has at other thicknesses.", "r²SCAN+rVV10": 3.8, "r²SCAN": 3.9, "PBEsol": 3.75, "LDA": 3.82}], "agreement": {"margin": 0.05, "all methods": {"on_each_member's_sign": {"agree": 3, "disagree": 0}, "on_each_pair's_order": {"agree": 3, "disagree": 0}}, "r²SCAN against r²SCAN+rVV10": {"on_each_member's_sign": {"agree": 3, "disagree": 0}, "on_each_pair's_order": {"agree": 3, "disagree": 0}, "mean_difference": 0.02, "mean_absolute_difference_as_percent_of_the_mean_size": 3.2, "mean_absolute_difference_in_changes_between_members_as_percent_of_their_mean_size": 10.3}, "PBEsol against r²SCAN+rVV10": {"on_each_member's_sign": {"agree": 3, "disagree": 0}, "on_each_pair's_order": {"agree": 3, "disagree": 0}, "mean_difference": -0.0267, "mean_absolute_difference_as_percent_of_the_mean_size": 1.0, "mean_absolute_difference_in_changes_between_members_as_percent_of_their_mean_size": 2.6}, "LDA against r²SCAN+rVV10": {"on_each_member's_sign": {"agree": 3, "disagree": 0}, "on_each_pair's_order": {"agree": 3, "disagree": 0}, "mean_difference": 0.0733, "mean_absolute_difference_as_percent_of_the_mean_size": 2.7, "mean_absolute_difference_in_changes_between_members_as_percent_of_their_mean_size": 9.2}}}, {"quantity": "the polar shift in the film's middle, as a percentage of the crystal's", "methods_and_checks": ["Single points, in VASP unless another code is named, on r²SCAN+rVV10 structures that the learned potential PET-MAD searched, at 0 K with static nuclei. One-shot HSE06 is HSE06's energy and levels on r²SCAN+rVV10's orbitals, without self-consistency. It hasn't been checked against measurements. A search with twice the effort, from another seed, found a lower form, by over 0.02 J/m², in 0 of 40 bare films that keep their phase. The largest gain was 0.00 J/m², or 0% of their mean surface energy. The records give the forms so found, but a film with no such start may have missed as much."], "members": [{"member": "AlN", "note": "A film that we count as having left this phase is 0.69 J/m² lower in r²SCAN+rVV10. Its faces have over 11 μC/cm² of uncancelled charge. The gap of the film is closed in r²SCAN+rVV10, so electrons may have moved between its faces or into empty states. Its k-mesh is then too coarse, so its energies and the vacuum's step are unsure, and no band edge is given. Any faces with which it leaves its phase are passed over, so its faces needn't be those that it has at other thicknesses.", "r²SCAN+rVV10": 83.0}, {"member": "GaN", "note": "Its faces have over 11 μC/cm² of uncancelled charge. The gap of the film is closed in r²SCAN+rVV10, so electrons may have moved between its faces or into empty states. Its k-mesh is then too coarse, so its energies and the vacuum's step are unsure, and no band edge is given.", "r²SCAN+rVV10": 89.0}, {"member": "ZnO", "note": "A film that we count as having left this phase is 0.14 J/m² lower in r²SCAN+rVV10. Its faces have over 11 μC/cm² of uncancelled charge. The relaxation of the film didn't fully settle, and a force of 0.03 eV/Å is left. The gap of the film is closed in r²SCAN+rVV10, so electrons may have moved between its faces or into empty states. Its k-mesh is then too coarse, so its energies and the vacuum's step are unsure, and no band edge is given. Any faces with which it leaves its phase are passed over, so its faces needn't be those that it has at other thicknesses.", "r²SCAN+rVV10": 57.0}]}]}